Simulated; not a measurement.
{"formula": "SrTiO3", "space_group": "P4mm", "property": "spontaneous polarisation and its reversal", "method": {"name": "r²SCAN, by the Berry phase along a path from a relaxed non-polar structure, at 0 K", "program": "The DFT code, with our own scripts for that structure, the path, the branch and the barrier", "known_error": "In our tests on 22 ferroelectric phases, the polarisation at 0 K was typically 28% from the one measured at finite temperature and usually too high, by half or more in all five with barriers under 5 meV per atom. At worst it was 6.6 times the measured one in SrBi₂Ta₂O₉ and 3.5 times in Sn₂P₂S₆, or 1.9 and 2.3 times other published values, which we took up only after seeing those misses. No measurement tests the barrier or the field."}, "notes": ["The polarisation is the change from the reference, a non-polar structure halfway to the reversed crystal, on the one branch that the Berry phase follows over 5 points of a path from there to the crystal, which are interpolated and not relaxed. It is the charge that this route carries, and one that moves other atoms, or turns whole molecules, can give another size or the opposite sign.", "The reference was relaxed with its symmetry held, and is given with its own axes, origin and order of sites.", "The shifts of the crystal's sites run from the reference to the crystal, and are measured from the mean of the O atoms.", "The remaining notes are on the crystal's structure and ground state.", "The gap in r²SCAN is typically 20 to 30% too narrow, by our tests."], "caution": "Some of these results are doubtful; see the notes after them.", "structure": {"cell": {"a": 3.904, "c": 3.922}, "sites": [["Sr", "1a", 0, 0, 0], ["Ti", "1b", 0.5, 0.5, 0.4965], ["O", "1b", 0.5, 0.5, 0.0161], ["O", "2c", 0.5, 0, 0.516]], "relaxed_in": "r²SCAN", "starting_structure": "a calculated one from the Open Quantum Materials Database"}, "values": {"spontaneous_polarisation_μC_per_cm2": 18.6, "switching_barrier_upper_bound_meV_per_atom": 0.2, "polar_well_depth_upper_bound_meV_per_atom": 0.2, "ideal_switching_field_upper_bound_MV_per_cm": null, "its_components_along_the_axes_μC_per_cm2": {"c": -18.6}, "quanta_between_branches_μC_per_cm2": {"c": 105}, "shifts_along_the_polarisation_Å": {"Sr": 0.06, "Ti": 0.08, "O1": 0.0, "O2": 0.0}, "reference_band_gap_eV": 2.26, "reference_energy_above_the_crystal_meV_per_atom": 0.2, "reference_structure": {"space_group": "Pm-3m", "cell": {"a": 3.907}, "sites": [["Sr", "1a", 0, 0, 0], ["Ti", "1b", 0.5, 0.5, 0.5], ["O", "3c", 0, 0.5, 0.5]]}}, "ground_state": {"method": "r²SCAN", "program": "dft", "energy_above_hull_meV_per_atom": 0, "magnetic_order": "none"}, "notes_on_the_results": {"notes": ["The energy hardly changes along the path, so the calculation can't tell whether the crystal is polar at all.", "No switching field is given, since that needs a clear barrier, and a polarisation that is sizeable and grows steadily all along the path.", "The path has a gap at every point that was calculated."]}, "run_times": {"this_property": ["r²SCAN relaxation (5 atoms, 128 k-points, 5 steps): 6 s on 4 vCPUs (AMD EPYC).", "r²SCAN single point (5 atoms, 686 k-points): 4 s on 4 vCPUs (AMD EPYC).", "r²SCAN single point with band energies, 2 runs (5 atoms, 128 k-points): 5 s (bands at 44 k-points) and 5 s (bands at 4 k-points) on 4 vCPUs (AMD EPYC).", "r²SCAN single point with Berry-phase polarisation, 5 runs (5 atoms, 9×9×9 k-mesh): 6 to 11 s each on 4 vCPUs (AMD EPYC), summing to 48 s.", "Together these used 4.5 vCPU-minutes."]}}